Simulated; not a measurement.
{"formula": "Hf2AlSi2", "space_group": "Immm", "property": "dilute substitutional solute", "of": {"solute": "Rh"}, "method": {"name": "r²SCAN supercell, relaxed in a fixed cell and corrected for its strain", "program": "dft", "known_error": "In pure non-magnetic metals, plain r²SCAN missed 22 measured heats of solution by 0.13 eV on average and up to 0.5, 32 changes of volume by 0.6 Å³ and up to 3.8, with transition metals' the worst, and 18 bindings with a vacancy by 0.07 eV and up to 0.2, and all three heats at saturation were 0.3 to 0.7 eV too high; no compound was checked."}, "notes": ["One atom of Rh took the place of one of Al or Si or Hf in a supercell of 60 atoms that repeats every 9.5 Å, and the atoms were relaxed in the fixed cell. Each of three unlike sites was calculated.", "The values leave out spin–orbit coupling."], "caution": "Some of these results are doubtful; see the notes after them.", "values": {"replaces": "Al", "heat_of_solution_from_its_element_eV": -2.45, "chemical_potential_of_the_replaced_atom_for_that_heat_from_its_element_eV": -0.01, "heat_of_solution_at_saturation_eV": 0.33, "change_of_volume_Å3_per_solute_atom": -1.7}, "structure": {"cell": {"a": 3.844, "b": 5.566, "c": 7.751}, "sites": [["Hf", "4i", 0, 0, 0.2915], ["Al", "2b", 0, 0.5, 0.5], ["Si", "4g", 0, 0.2867, 0]], "relaxed_in": "r²SCAN", "starting_structure": "a calculated one from the Alexandria database"}, "ground_state": {"method": "r²SCAN", "program": "dft", "energy_above_hull_meV_per_atom": 15, "magnetic_order": "none"}, "notes_on_the_results": {"notes": ["Its heat of solution on Al is −2.45 eV, counted from fcc Rh (space group Fm-3m), so dissolving it gives off heat. That is for the growth of the host that favours the solute most, with a chemical potential, counted from the element at 0 K, of −0.01 eV for Al, in equilibrium with elemental Si, solid HfAl₃ from the Materials Project and solid HfSi from the Materials Project. The heat would be −1.00 eV on Si and −0.47 eV on Hf, in the growth that favours each. At saturation the heat on Al is 0.33 eV, with chemical potentials, counted from the elements at 0 K, of −2.78 eV for Rh and −0.01 eV for Al, in equilibrium with elemental Si, solid HfAl₃ from the Materials Project, solid HfSi from the Materials Project and solid Rh₂Al₉ from the Materials Project. The higher the heat at saturation, the less dissolves.", "With the Rh on Al, relaxing moves the nearest atoms: 4 Si by 0.10 Å inwards; 4 Hf by 0.04 Å outwards. The Rh stays on the site, and as nearest neighbours has 4 Si at 2.40 Å and 4 Hf at 3.01 Å. By the cell's stress and the host's bulk modulus, each atom of Rh would shrink the crystal by 1.7 Å³, or 10% of a mean atom's volume. The Rh has next to no moment.", "On Si the Rh would change the volume by +5.0 Å³, and has 1 Si at 2.34 Å, 2 Al at 2.39 Å and 6 Hf at 2.73 to 2.88 Å. On Hf it would change the volume by +0.1 Å³, ends 0.84 Å off the site, and has 1 Al at 2.39 Å and 4 Si at 2.49 to 2.53 Å.", "No site between the atoms was calculated. Each cell was relaxed again after the Rh had been pushed 0.3 Å off its place, so that no symmetry could hold it. That lowered the cell's energy by 0.25 eV for the lone Rh on Hf, and the results above are for that form. A lower form may still have been missed. Zero-point motion and the entropy of vibrations are left out."]}, "run_times": {"this_property": ["Choice of a supercell: 2 s on 16 vCPUs (AMD EPYC).", "r²SCAN single point, 3 runs (5 atoms, 1,728 k-points): 14 to 28 s each on 4 vCPUs (Intel Xeon), summing to 69 s.", "r²SCAN single point, 8 runs (60 atoms): from 38 s (16 k-points, spin-polarised) to 9.6 min (144 k-points) on 16 vCPUs (Intel Xeon), summing to 22 min.", "r²SCAN relaxation in a fixed cell, 10 runs (60 atoms, 16 k-points): from 32 s (4 steps) to 2.4 min (6 steps) on 16 vCPUs, summing to 11 min.", "Together these used 9.1 vCPU-hours.", "Its runs, timed or not, include those on the perfect crystal, but not any shared ones behind its elements' energies and its competing phases."]}}